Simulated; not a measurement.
{"formula": "CuSn", "space_group": "Cmcm", "property": "Bader charges", "method": {"name": "r²SCAN, with Bader's analysis of the density", "program": "our DFT code", "known_error": "In our tests on over 100 crystals, our DFT code's and VASP's mean charges of an element differed by 0.01 e in the median, and by about 0.3 e at most, in perchlorates, where our DFT code's match a calculation with all the electrons."}, "notes": ["A Bader charge is not an oxidation state: in a salt it's usually smaller, and in an alloy it also counts how the atoms share the space.", "Our own script averages the atoms' charges, and gives any maximum of the density on a bond between two like atoms of a non-metal or metalloid to those atoms.", "Electrons between the atoms, as in an electride, count as an atom's unless the density has a maximum there.", "The values leave out spin–orbit coupling.", "The remaining notes are on the crystal's structure and ground state.", "r²SCAN puts grey tin, the reference for Sn, about 0.1 eV per atom too far below white tin, the metal (against the real difference in Mehl et al., arXiv:2010.07168). So a metal's formation energy can be about 0.1 eV too high for each Sn atom, as our fit to measured intermetallics also finds, with a wide scatter. That changes its energy above the hull only where elemental Sn is a competing phase."], "caution": "The crystal's structure or ground state is in some doubt; see the notes after the results.", "structure": {"cell": {"a": 3.834, "b": 9.292, "c": 4.09}, "sites": [["Cu", "4c", 0, 0.0763, 0.25], ["Sn", "4c", 0, 0.3626, 0.25]], "relaxed_in": "r²SCAN", "starting_structure": "a calculated one from the Alexandria database"}, "values": {"mean_charges_e": {"Cu": -0.25, "Sn": 0.25}, "mean_basin_volumes_Å3": {"Cu": 14.5, "Sn": 21.9}}, "ground_state": {"method": "r²SCAN", "program": "our DFT code", "energy_above_hull_meV_per_atom": 97, "magnetic_order": "none"}, "notes_on_the_results": {"notes": ["The remaining notes are on the crystal's structure and ground state.", "Another structure of this formula, one from the Materials Project in space group P6_3/mmc, lies 85 meV per atom below the crystal."]}, "run_times": {"this_property": ["Our DFT code, r²SCAN single point with Bader charges (4 atoms, 2,880 k-points): 40 s on 4 vCPUs (Intel Xeon)."]}}